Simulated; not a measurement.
{"material": "SrSnO₃/Ba₀.₅Pb₀.₅Hf₀.₇₅Ti₀.₂₅O₃ on Ba₀.₅Pb₀.₅Hf₀.₇₅Ti₀.₂₅O₃(001)", "family": "junctions of perovskite oxides", "design": {"substrate": "Ba0.5Pb0.5Hf0.75Ti0.25O3", "face": "001", "first": "SrSnO3", "second": "Ba0.5Pb0.5Hf0.75Ti0.25O3"}, "junction": "SrSnO₃/Ba₀.₅Pb₀.₅Hf₀.₇₅Ti₀.₂₅O₃ on Ba₀.₅Pb₀.₅Hf₀.₇₅Ti₀.₂₅O₃(001)", "structure": "perovskite", "substrate": "Ba₀.₅Pb₀.₅Hf₀.₇₅Ti₀.₂₅O₃", "face": "(001)", "method": {"program": "dft", "version": "0.2.0 for most permittivities and relaxations of superlattices", "settings": "PAW at 520 eV. Each layer is relaxed in r²SCAN as a strained bulk crystal. Its band edges are those of a dielectric-dependent hybrid, which is PBE0 with its share of exact exchange set once to the inverse of the layer's electronic permittivity in r²SCAN. r²SCAN adds the shifts from a finer k-mesh and from spin–orbit coupling. The potentials at the atoms of an r²SCAN superlattice line up the two layers, whose middles are held while the interfaces relax, and the barriers are the mean of its two interfaces'."}, "check_against_measurements": {"summary": "The barrier for holes was compared with five measured junctions (Schafranek et al., 2011; Treske et al., 2015; Baniecki et al., 2017; Kim et al., 2019; Hoffmann et al., 2026), which are too few for a verdict. Two of the five are photoemission values that their authors think 0.3 and 0.4 eV too small, and two more junctions were left out since laboratories disagree. Its mean error was 0.58 eV in a value, more than the measured values' mean size of 0.34 eV, and 0.43 eV in a change between two junctions, which beats predicting no change (0.73 eV) only through one of the five. Two barriers calculated as 1.1 eV were measured as 0.16 and 0.30 eV, and one calculated as −0.54 eV as 0.15 eV. HSE06, which hadn't been chosen beforehand, did better on the same five, with 0.37 eV in a value and 0.16 eV in a change. The barrier for electrons did worse than predicting no change, with a mean error of 1.2 eV on six junctions, whose values were derived from valence offsets and gaps, or from tunnelling fits that their authors call underestimates (Kim et al., 2017 and 2019; Cho et al., 2021). Alloys and the gaps are unchecked.", "properties": {"barrier for holes": {"bar": "missed, with too few cases, an error in a change of 0.43 eV, against a bar of 0.35 and 0.73 for predicting no change, and an error in a value of 0.58 eV, against a bar of 0.17", "least_change_taken_as_resolved": "0.75 eV"}}, "failed": {"barrier for electrons": "an error in a change of 0.83 eV, against a bar of 0.13 and 0.27 for predicting no change"}}, "warnings": "An alloy is one small ordered cell, the interfaces are undoped, and the atoms don't vibrate. Whether a layer could be grown, or would relax its strain, separate or take another structure, is untested. Each bulk layer keeps a centre of inversion, so a ferroelectric is calculated unpolarised. The superlattice's free planes can polarise. In five junctions with a titanate, barring their moves in the plane changed the r²SCAN line-up by up to 0.05 eV. Relaxed in the DFT code's r²SCAN, eleven alloys' lattice constants lay from 0.1% below to 0.8% above the interpolated ones, so an alloy's strains can be out by that much. Two B cations in equal amounts are in rock-salt order, whose gap may be far from a random alloy's. The layers share an AO plane at one interface and a BO₂ plane at the other, and the barriers are the mean of the two. Those planes leave no charge even where the cations' valences differ, so any electron gas is left out.", "definitions": "The barrier for electrons is the second layer's conduction edge less the first's, and that for holes is the first's valence edge less the second's. Of the four methods, the last is the result, and the only one that the check against measurements speaks of. The substrate only sets the lattice in the plane. Strain is positive under tension, against a lattice that in an alloy is interpolated linearly between calculated ones.", "barriers_from_the_first_layer_into_the_second_eV": {"r²SCAN": {"electrons": 0.535, "holes": -0.33}, "HSE06": {"electrons": 0.864, "holes": -0.676}, "dielectric-dependent hybrid": {"electrons": 0.687, "holes": -0.994}, "that hybrid with spin–orbit coupling": {"electrons": 0.657, "holes": -0.998}}, "calculated_alignment": "staggered (type II)", "layers": [{"material": "SrSnO₃", "is_an_ordered_model_of_an_alloy": false, "strains_along_the_cell_vectors_in_the_plane_percent": [1.29, 1.29], "principal_strains_in_the_plane_percent": [1.29, 1.29], "strain_along_the_growth_percent": -1.01, "mean_bonds_A": {"Sn–O": 2.071}, "mean_B_O_B_angles_degrees": {"in the plane": 159.4, "across the plane": 156.2}, "electronic_permittivity_r2scan": 4.03, "share_of_exact_exchange": 0.248, "orbitals_of_the_edges_r2scan": {"valence": {"O 2p": 0.992, "Sr 4p": 0.005}, "conduction": {"O 2s": 0.228, "O 2p": 0.222, "Sn 5s": 0.451, "Sr 4s": 0.007, "Sr 5s": 0.091}}, "gap_eV": {"r²SCAN": 2.457, "HSE06": 3.354, "dielectric-dependent hybrid": 4.056, "that hybrid with spin–orbit coupling": 4.061}, "structure_before_relaxing_A": {"symbols": ["O", "O", "O", "O", "O", "O", "O", "O", "O", "O", "O", "O", "Sn", "Sn", "Sn", "Sn", "Sr", "Sr", "Sr", "Sr"], "cell": [[5.797, 0.0, 0.0], [0.0, 5.797, 0.0], [0.0, 0.0, 8.031848]], "positions": [[1.304325, 1.594175, -0.200785], [4.202825, 1.304325, 0.200785], [1.594175, 4.492675, -0.200785], [4.492675, 4.202825, 0.200785], [0.289866, 0.0, 2.007962], [2.608634, 2.8985, 2.007962], [1.304325, 1.594175, 4.216709], [4.202825, 1.304325, 3.815139], [1.594175, 4.492675, 4.216709], [4.492675, 4.202825, 3.815139], [-0.289866, 0.0, 6.023886], [3.188366, 2.8985, 6.023886], [0.0, 0.0, 0.0], [2.8985, 2.8985, 0.0], [0.0, 0.0, 4.015924], [2.8985, 2.8985, 4.015924], [2.8985, 0.0, 2.007962], [0.0, 2.8985, 2.007962], [2.8985, 0.0, 6.023886], [0.0, 2.8985, 6.023886]]}, "structure_after_relaxing_A": {"symbols": ["O", "O", "O", "O", "O", "O", "O", "O", "O", "O", "O", "O", "Sn", "Sn", "Sn", "Sn", "Sr", "Sr", "Sr", "Sr"], "cell": [[5.797, 0.0, 0.0], [0.0, 5.797, 0.0], [0.0, 0.0, 8.012329]], "positions": [[1.287431, 1.608876, 7.717457], [4.185931, 1.289624, 0.294872], [1.611069, 4.507376, 7.717457], [4.509569, 4.188124, 0.294872], [0.412513, 0.08636, 2.003082], [2.485987, 2.98486, 2.003082], [1.287431, 1.608876, 4.301036], [4.185931, 1.289624, 3.711293], [1.611069, 4.507376, 4.301036], [4.509569, 4.188124, 3.711293], [5.384487, -0.08636, 6.009247], [3.311013, 2.81214, 6.009247], [-0.0, -0.0, -0.0], [2.8985, 2.8985, -0.0], [0.0, 0.0, 4.006164], [2.8985, 2.8985, 4.006164], [2.930289, -0.149177, 2.003082], [-0.031789, 2.749323, 2.003082], [2.866711, 0.149177, 6.009247], [0.031789, 3.047677, 6.009247]]}}, {"material": "Ba₀.₅Pb₀.₅Hf₀.₇₅Ti₀.₂₅O₃", "is_an_ordered_model_of_an_alloy": true, "strains_along_the_cell_vectors_in_the_plane_percent": [0.0, 0.0], "principal_strains_in_the_plane_percent": [0.0, 0.0], "strain_along_the_growth_percent": 0.66, "mean_bonds_A": {"Hf–O": 2.084, "Ti–O": 1.997}, "mean_B_O_B_angles_degrees": {"in the plane": 171.1, "across the plane": 171.4}, "electronic_permittivity_r2scan": 5.34, "share_of_exact_exchange": 0.187, "orbitals_of_the_edges_r2scan": {"valence": {"O 2p": 0.785, "Pb 6s": 0.205, "Pb 6p": 0.007}, "conduction": {"O 2p": 0.017, "Hf 5d": 0.2, "Ti 3d": 0.761, "Pb 6p": 0.017}}, "gap_eV": {"r²SCAN": 2.663, "HSE06": 3.542, "dielectric-dependent hybrid": 3.749, "that hybrid with spin–orbit coupling": 3.719}, "structure_before_relaxing_A": {"symbols": ["O", "O", "O", "O", "O", "O", "O", "O", "O", "O", "O", "O", "Hf", "Hf", "Hf", "Ti", "Ba", "Pb", "Ba", "Pb"], "cell": [[5.797, 0.0, 0.0], [0.0, 5.797, 0.0], [0.0, 0.0, 8.198]], "positions": [[1.304325, 1.594175, -0.204955], [4.202825, 1.304325, 0.204955], [1.594175, 4.492675, -0.204955], [4.492675, 4.202825, 0.204955], [0.289843, 0.0, 2.0495], [2.608657, 2.8985, 2.0495], [1.304325, 1.594175, 4.303955], [4.202825, 1.304325, 3.894045], [1.594175, 4.492675, 4.303955], [4.492675, 4.202825, 3.894045], [-0.289843, 0.0, 6.1485], [3.188343, 2.8985, 6.1485], [0.0, 0.0, 0.0], [2.8985, 2.8985, 0.0], [0.0, 0.0, 4.099], [2.8985, 2.8985, 4.099], [2.8985, 0.0, 2.0495], [0.0, 2.8985, 2.0495], [2.8985, 0.0, 6.1485], [0.0, 2.8985, 6.1485]]}, "structure_after_relaxing_A": {"symbols": ["O", "O", "O", "O", "O", "O", "O", "O", "O", "O", "O", "O", "Hf", "Hf", "Hf", "Ti", "Ba", "Pb", "Ba", "Pb"], "cell": [[5.797, 0.0, 0.0], [0.0, 5.797, 0.0], [-0.024311, -0.013668, 8.252493]], "positions": [[1.244168, 1.621052, 8.170728], [4.155838, 1.261975, -0.021635], [1.616851, 4.521357, 8.274128], [4.52852, 4.16228, 0.081765], [0.047537, 0.142114, 2.074516], [2.750042, 2.832163, 2.12777], [1.494128, 1.464734, 4.192885], [4.314079, 1.501695, 4.142272], [1.458609, 4.281637, 4.110221], [4.27856, 4.318598, 4.059608], [5.725151, -0.155782, 6.177977], [3.022646, 2.951169, 6.124723], [0.0, -0.0, -0.0], [2.8985, 2.8985, -0.0], [-0.012156, -0.006834, 4.126247], [2.886344, 2.891666, 4.126247], [2.92367, -0.022113, 2.108366], [0.197547, 2.791001, 2.123924], [2.849019, 0.008445, 6.144127], [-0.221858, 2.992331, 6.128569]]}}], "superlattice": {"thicknesses_A": {"Ba₀.₅Pb₀.₅Hf₀.₇₅Ti₀.₂₅O₃": 22.7, "SrSnO₃": 26.0}, "atoms_held": [1, 3, 6, 8, 11, 14, 17, 20, 23, 26, 29, 31, 34, 36, 39, 42, 45, 48, 51, 53, 56, 59, 63, 66, 70, 73, 76, 79, 82, 85, 89, 92, 95, 98, 102, 105, 108, 111, 115, 118], "structure_before_relaxing_A": {"symbols": ["O", "O", "O", "O", "O", "O", "O", "O", "O", "O", "O", "O", "O", "O", "O", "O", "O", "O", "O", "O", "O", "O", "O", "O", "O", "O", "O", "O", "O", "O", "O", "O", "O", "Hf", "Hf", "Hf", "Hf", "Hf", "Hf", "Hf", "Hf", "Ti", "Ti", "Ti", "Ba", "Ba", "Ba", "Pb", "Pb", "Pb", "Ba", "Ba", "Pb", "Pb", "Pb", "O", "O", "O", "O", "O", "O", "O", "O", "O", "O", "O", "O", "O", "O", "O", "O", "O", "O", "O", "O", "O", "O", "O", "O", "O", "O", "O", "O", "O", "O", "O", "O", "O", "O", "O", "O", "O", "O", "O", "Sn", "Sn", "Sn", "Sn", "Sn", "Sn", "Sn", "Sn", "Sn", "Sn", "Sn", "Sn", "Sn", "Sr", "Sr", "Sr", "Sr", "Sr", "Sr", "Sr", "Sr", "Sr", "Sr", "Sr", "Sr", "Sr"], "cell": [[5.797, 0.0, 0.0], [0.0, 5.797, 0.0], [-0.066855, -0.037587, 48.734425]], "positions": [[1.201624, 1.597133, 48.65266], [1.244168, 1.621052, 8.170728], [1.219857, 1.607384, 16.423221], [4.131527, 1.248307, 8.230858], [4.107216, 1.234639, 16.483351], [1.641162, 4.535025, 0.021635], [1.616851, 4.521357, 8.274128], [1.59254, 4.507689, 16.526621], [4.504209, 4.148612, 8.334258], [4.479898, 4.134944, 16.586751], [0.047537, 0.142114, 2.074516], [0.023226, 0.128446, 10.327009], [-0.001085, 0.114778, 18.579502], [2.750042, 2.832163, 2.12777], [2.725731, 2.818495, 10.380263], [2.70142, 2.804827, 18.632756], [1.494128, 1.464734, 4.192885], [1.469817, 1.451066, 12.445378], [1.445506, 1.437398, 20.697871], [4.314079, 1.501695, 4.142272], [4.289768, 1.488027, 12.394765], [4.265457, 1.474359, 20.647258], [1.458609, 4.281637, 4.110221], [1.434298, 4.267969, 12.362714], [1.409987, 4.254301, 20.615207], [4.27856, 4.318598, 4.059608], [4.254249, 4.30493, 12.312101], [4.229938, 4.291262, 20.564594], [5.725151, 5.641218, 6.177977], [5.70084, 5.62755, 14.43047], [3.022646, 2.951169, 6.124723], [2.998335, 2.937501, 14.377216], [2.974024, 2.923833, 22.629709], [0.0, -0.0, -0.0], [5.772689, 5.783332, 8.252493], [5.748378, 5.769664, 16.504986], [2.874189, 2.884832, 8.252493], [2.849878, 2.871164, 16.504986], [5.784844, 5.790166, 4.126247], [5.760533, 5.776498, 12.37874], [5.736222, 5.76283, 20.631233], [2.886344, 2.891666, 4.126247], [2.862033, 2.877998, 12.37874], [2.837722, 2.86433, 20.631233], [2.92367, 5.774887, 2.108366], [2.899359, 5.761219, 10.360859], [2.875048, 5.747551, 18.613352], [0.197547, 2.791001, 2.123924], [0.173236, 2.777333, 10.376417], [0.148925, 2.763665, 18.62891], [2.849019, 0.008445, 6.144127], [2.824708, -0.005223, 14.39662], [5.575142, 2.992331, 6.128569], [5.550831, 2.978663, 14.381062], [5.52652, 2.964995, 22.633555], [1.220576, 1.571289, 24.402566], [1.220576, 1.571289, 32.414895], [1.220576, 1.571289, 40.427224], [4.119076, 1.252037, 24.99231], [4.119076, 1.252037, 33.004639], [4.119076, 1.252037, 41.016968], [4.185931, 1.289624, 0.294872], [1.544214, 4.469789, 24.402566], [1.544214, 4.469789, 32.414895], [1.544214, 4.469789, 40.427224], [4.442714, 4.150537, 24.99231], [4.442714, 4.150537, 33.004639], [4.442714, 4.150537, 41.016968], [4.509569, 4.188124, 0.294872], [0.345658, 0.048773, 26.70052], [0.345658, 0.048773, 34.712849], [0.345658, 0.048773, 42.725178], [2.419132, 2.947273, 26.70052], [2.419132, 2.947273, 34.712849], [2.419132, 2.947273, 42.725178], [1.220576, 1.571289, 28.998474], [1.220576, 1.571289, 37.010803], [1.220576, 1.571289, 45.023132], [4.119076, 1.252037, 28.408731], [4.119076, 1.252037, 36.42106], [4.119076, 1.252037, 44.433389], [1.544214, 4.469789, 28.998474], [1.544214, 4.469789, 37.010803], [1.544214, 4.469789, 45.023132], [4.442714, 4.150537, 28.408731], [4.442714, 4.150537, 36.42106], [4.442714, 4.150537, 44.433389], [5.317632, 5.673053, 22.694356], [5.317632, 5.673053, 30.706685], [5.317632, 5.673053, 38.719014], [5.317632, 5.673053, 46.731343], [3.244158, 2.774553, 30.706685], [3.244158, 2.774553, 38.719014], [3.244158, 2.774553, 46.731343], [5.730145, 5.759413, 24.697438], [5.730145, 5.759413, 32.709767], [5.730145, 5.759413, 40.722096], [2.831645, 2.860913, 24.697438], [2.831645, 2.860913, 32.709767], [2.831645, 2.860913, 40.722096], [2.8985, 2.8985, 0.0], [5.730145, 5.759413, 28.703602], [5.730145, 5.759413, 36.715931], [5.730145, 5.759413, 44.72826], [2.831645, 2.860913, 28.703602], [2.831645, 2.860913, 36.715931], [2.831645, 2.860913, 44.72826], [2.863434, 5.610236, 26.70052], [2.863434, 5.610236, 34.712849], [2.863434, 5.610236, 42.725178], [5.698356, 2.711736, 26.70052], [5.698356, 2.711736, 34.712849], [5.698356, 2.711736, 42.725178], [2.799856, 0.11159, 22.694356], [2.799856, 0.11159, 30.706685], [2.799856, 0.11159, 38.719014], [2.799856, 0.11159, 46.731343], [-0.035066, 3.01009, 30.706685], [-0.035066, 3.01009, 38.719014], [-0.035066, 3.01009, 46.731343]]}, "structure_after_relaxing_A": {"symbols": ["O", "O", "O", "O", "O", "O", "O", "O", "O", "O", "O", "O", "O", "O", "O", "O", "O", "O", "O", "O", "O", "O", "O", "O", "O", "O", "O", "O", "O", "O", "O", "O", "O", "Hf", "Hf", "Hf", "Hf", "Hf", "Hf", "Hf", "Hf", "Ti", "Ti", "Ti", "Ba", "Ba", "Ba", "Pb", "Pb", "Pb", "Ba", "Ba", "Pb", "Pb", "Pb", "O", "O", "O", "O", "O", "O", "O", "O", "O", "O", "O", "O", "O", "O", "O", "O", "O", "O", "O", "O", "O", "O", "O", "O", "O", "O", "O", "O", "O", "O", "O", "O", "O", "O", "O", "O", "O", "O", "O", "Sn", "Sn", "Sn", "Sn", "Sn", "Sn", "Sn", "Sn", "Sn", "Sn", "Sn", "Sn", "Sn", "Sr", "Sr", "Sr", "Sr", "Sr", "Sr", "Sr", "Sr", "Sr", "Sr", "Sr", "Sr", "Sr"], "cell": [[5.797, 0.0, 0.0], [0.0, 5.797, 0.0], [-0.066855, -0.037587, 48.734425]], "positions": [[1.317584, 1.498749, 48.524912], [1.244168, 1.621052, 8.170728], [1.206607, 1.611951, 16.427462], [4.131527, 1.248307, 8.230858], [4.103128, 1.237527, 16.495469], [1.574647, 4.468799, -0.200036], [1.616851, 4.521357, 8.274128], [1.579464, 4.501932, 16.509239], [4.504209, 4.148612, 8.334258], [4.451419, 4.154934, 16.592402], [0.123263, -0.06123, 2.079272], [0.023226, 0.128446, 10.327009], [0.03033, 0.131868, 18.599937], [2.92062, 2.894793, 2.142734], [2.725731, 2.818495, 10.380263], [2.627053, 2.806984, 18.644914], [1.537513, 1.463409, 4.209449], [1.469817, 1.451066, 12.445378], [1.344516, 1.473529, 20.794506], [4.334966, 1.470576, 4.100088], [4.289768, 1.488027, 12.394765], [4.16323, 1.414608, 20.575067], [1.544751, 4.317698, 4.167996], [1.434298, 4.267969, 12.362714], [1.425736, 4.329136, 20.758918], [4.383317, 4.27609, 4.039793], [4.254249, 4.30493, 12.312101], [4.206482, 4.281092, 20.519905], [5.724144, 5.617806, 6.172102], [5.70084, 5.62755, 14.43047], [3.059592, 2.956392, 6.117671], [2.998335, 2.937501, 14.377216], [2.93535, 2.847812, 22.600427], [-0.01056, 0.038734, 0.005939], [5.772689, 5.783332, 8.252493], [5.743324, 5.759832, 16.514182], [2.874189, 2.884832, 8.252493], [2.849134, 2.870554, 16.506917], [5.77059, 5.859412, 4.116725], [5.760533, 5.776498, 12.37874], [5.753516, 5.72185, 20.669145], [2.750867, 2.917373, 4.131856], [2.862033, 2.877998, 12.37874], [2.995644, 2.855371, 20.659885], [2.863471, 5.810587, 2.089852], [2.899359, 5.761219, 10.360859], [2.871838, 5.729585, 18.615489], [-0.376137, 3.027582, 2.167507], [0.173236, 2.777333, 10.376417], [0.222032, 2.690444, 18.630815], [2.851013, 0.023606, 6.159129], [2.824708, -0.005223, 14.39662], [5.510633, 3.054854, 6.111908], [5.550831, 2.978663, 14.381062], [6.072387, 2.826194, 22.586243], [1.278335, 1.529291, 24.404027], [1.220576, 1.571289, 32.414895], [1.217513, 1.570129, 40.42053], [4.139393, 1.252266, 24.935267], [4.119076, 1.252037, 33.004639], [4.114349, 1.248619, 41.015059], [4.236367, 1.363793, 0.140938], [1.558728, 4.45654, 24.410927], [1.544214, 4.469789, 32.414895], [1.543152, 4.469855, 40.427539], [4.410782, 4.184042, 24.993512], [4.442714, 4.150537, 33.004639], [4.440944, 4.147828, 41.017118], [4.457152, 4.225682, 0.215656], [0.342145, 0.051331, 26.683599], [0.345658, 0.048773, 34.712849], [0.338923, 0.057336, 42.718707], [2.43937, 2.921664, 26.681156], [2.419132, 2.947273, 34.712849], [2.41299, 2.936781, 42.720964], [1.222395, 1.573482, 28.985046], [1.220576, 1.571289, 37.010803], [1.200449, 1.576634, 45.026919], [4.123283, 1.244764, 28.399385], [4.119076, 1.252037, 36.42106], [4.0972, 1.235271, 44.456538], [1.557015, 4.473828, 28.976656], [1.544214, 4.469789, 37.010803], [1.544705, 4.476978, 45.001784], [4.458833, 4.140627, 28.395746], [4.442714, 4.150537, 36.42106], [4.439622, 4.138227, 44.43155], [5.431876, 5.769737, 22.680509], [5.324382, 5.670681, 30.700861], [5.317632, 5.673053, 38.719014], [5.379305, 5.671214, 46.717945], [3.242856, 2.775579, 30.700038], [3.244158, 2.774553, 38.719014], [3.195921, 2.824621, 46.723642], [5.743932, 5.730351, 24.681102], [5.730145, 5.759413, 32.709767], [5.727175, 5.758617, 40.718881], [2.876484, 2.852971, 24.672311], [2.831645, 2.860913, 32.709767], [2.828414, 2.858347, 40.720618], [2.877794, 2.915445, 0.016231], [5.735051, 5.757641, 28.693563], [5.730145, 5.759413, 36.715931], [5.725536, 5.749907, 44.716215], [2.84075, 2.858728, 28.689548], [2.831645, 2.860913, 36.715931], [2.81671, 2.856993, 44.725385], [2.868104, 5.617742, 26.679072], [2.863434, 5.610236, 34.712849], [2.858214, 5.604477, 42.723026], [5.716129, 2.711179, 26.673742], [5.698356, 2.711736, 34.712849], [5.691306, 2.706642, 42.727535], [2.867311, 0.01225, 22.625561], [2.801218, 0.111092, 30.700898], [2.799856, 0.11159, 38.719014], [2.817008, 0.086102, 46.717461], [-0.030885, 3.008924, 30.698555], [-0.035066, 3.01009, 38.719014], [-0.061554, 2.982959, 46.757387]]}}, "run_times": ["r²SCAN relaxation of a strained layer in the DFT code, 4 runs (20 atoms): 48 to 206 s each on 16 vCPUs (Intel Xeon).", "r²SCAN bands and permittivity of a strained layer in the DFT code, 2 runs (20 atoms): 70 to 138 s each on 16 vCPUs (AMD EPYC).", "r²SCAN, HSE06, dielectric-dependent hybrid and spin–orbit levels of a strained layer in the DFT code, 2 runs (20 atoms): 241 to 264 s each on 16 vCPUs (AMD EPYC, Intel Xeon).", "r²SCAN relaxation of the superlattice (120 atoms): 582 s on 16 vCPUs (Intel Xeon)."]}